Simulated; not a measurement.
{"formula": "Ca2CrTaO6", "space_group": "P2_1/m", "property": "band gap", "method": {"name": "HSE06, without phonons or spin–orbit coupling, but for the values that name the coupling", "program": "dft", "known_error": "In our tests on 44 magnetic insulators of 3d metals, HSE06 missed the measured gap, mostly an edge of absorption, by 0.7 eV on average, and was usually too wide."}, "notes": ["Whether the gap is direct is judged in the zone of the magnetic cell, which is twice as large as the crystal's primitive cell and folds its bands.", "Excitations within a partly filled d shell can absorb light far below this gap.", "That is with the moments along c, and is only an estimate, since a magnet's band edges may be other states in the two methods.", "The remaining notes are on the crystal's structure and ground state.", "r²SCAN+U can choose the wrong magnetic order, or give one to a crystal that really has none."], "caution": "The crystal's structure or ground state is in some doubt; see the notes after the results.", "structure": {"cell": {"a": 5.394, "b": 7.74, "c": 5.526, "beta": 90.14}, "sites": [["Ca", "2e", 0.011, 0.25, 0.4385], ["Ca", "2e", 0.4936, 0.25, 0.963], ["Cr", "2a", 0, 0, 0], ["Ta", "2d", 0.5, 0, 0.5], ["O", "2e", 0.5864, 0.25, 0.5243], ["O", "2e", 0.914, 0.25, 0.0264], ["O", "4f", 0.2082, 0.0428, 0.7036], ["O", "4f", 0.2976, 0.0443, 0.2102]], "relaxed_in": "r²SCAN+U (U = 1 eV on Cr)", "starting_structure": "a calculated one from the Materials Project"}, "values": {"band_gap_eV": 3.99, "gap_type": "indirect", "least_direct_gap_eV": 4.14, "band_gap_with_spin_orbit_eV": 3.95, "sizes_of_the_largest_moments_within_atomic_spheres_μB": {"Cr": 2.44}}, "ground_state": {"method": "r²SCAN+U", "program": "dft", "energy_above_hull_meV_per_atom": 27, "band_gap_eV": 2.69, "band_gap_with_spin_orbit_eV": 2.65, "magnetic_order": "antiferromagnetic"}, "notes_on_the_results": {"notes": ["The gap with spin–orbit coupling is HSE06's, less the 0.04 eV that the coupling takes from the gap in r²SCAN+U on this structure.", "The remaining notes are on the crystal's structure and ground state.", "The crystal lies 27 meV per atom above another structure of this formula, one from the Materials Project in space group P2_1/c."]}, "run_times": {"this_property": ["HSE06 single point with band energies (40 atoms, 3×3×3 k-mesh, bands at 10 k-points, spin-polarised): 66 s on 32 vCPUs (AMD EPYC)."]}}